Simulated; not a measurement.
{"formula": "LiIO3", "space_group": "P6_3", "property": "relaxed structure and ground state", "method": {"name": "r²SCANh", "program": "dft", "in_general": "The crystal is relaxed with density functional theory in a plane-wave PAW code, using r²SCANh, a hybrid of r²SCAN with a tenth of exact exchange, with spin. DFT starts from a learned potential's guess (PET-MAD or PET-OMat) where that lies near the starting structure, and from the starting structure too where the guess goes far. A few collinear magnetic orders are tried wherever a moment survives, and the relaxation keeps the starting symmetry unless such an order lowers it. All this is at 0 K, for perfectly ordered crystals, without zero-point energy, spin–orbit coupling, a Hubbard U or long-range dispersion forces. Here r²SCAN relaxes each crystal first and searches its magnetic orders. r²SCANh then relaxes it again on a coarser k-mesh, and its energy is corrected to the usual mesh by the change that r²SCAN shows between the two. That leaves an error of about 2 meV per atom in an insulator, and up to 20 in a metal. Where both functionals give a crystal no moments and a gap of over 0.15 eV, and r²SCAN shows that the coarser mesh displaces its structure, that is corrected in the same way."}, "values": {"volume_Å3_per_atom": 13.24, "density_g_per_cm3": 4.56, "formation_energy_eV_per_atom": -0.97, "band_gap_eV": 5.19, "least_direct_gap_eV": 5.27, "magnetic_order": "none"}, "structure": {"cell": {"a": 5.464, "c": 5.122}, "sites": [["Li", "2a", 0, 0, 0], ["I", "2b", "1/3", "2/3", 0.0719], ["O", "6c", 0.0975, 0.756, 0.2379]], "relaxed_in": "r²SCANh", "starting_structure": "a measured one from the Crystallography Open Database", "before_relaxation": {"space_group": "P6_3", "cell": {"a": 5.478, "c": 5.17}, "sites": [["Li", "2a", 0, 0, 0], ["I", "2b", "1/3", "2/3", 0.089], ["O", "6c", 0.094, 0.7515, 0.2542]]}}, "measured": ["Measured at an unlisted temperature: a = 5.478 Å and c = 5.170 Å (Acta Crystallographica 21, 841, 1966; COD 2310421). The relaxed volume is 1.4% smaller. In the measured cell, the relaxed fractional coordinates put every atom within 0.07 Å of its measured place."], "notes_on_the_results": {"notes": ["Relaxed LiIO₃: space group P6_3, 10 atoms in the primitive cell, 13.24 Å³ per atom, 4.56 g/cm³", "Neighbours: Li has 6 O (3 at 2.06 and 3 at 2.14 Å) [LiO₆ octahedron, angles 85 to 93°]. I has 3 O at 1.80 Å [IO₃ trigonal pyramid]. O has 1 I at 1.80 Å and 2 Li at 2.06 and 2.14 Å. The shortest Li–Li distance is 2.56 Å.", "Formation energy: −0.970 eV per atom, from bcc Li (space group Im-3m), solid I₂ (space group Cmce) and O₂ molecules.", "Magnetism: no moments.", "r²SCAN had relaxed the crystal to 13.36 Å³ per atom.", "Band gap (r²SCANh): 5.19 eV, indirect, from a point near k = (0, 0, 0.25) to K. The least direct gap is 5.27 eV, at a point near k = (0.33, 0.33, 0.06). On this structure r²SCAN's gap is 4.36 eV, from a point near k = (0.23, 0.06, 0) to K, and its least direct gap is 4.47 eV. Here k is in the reciprocal axes of the conventional cell."]}, "run_times": {"this_calculation": ["r²SCAN single point, 4 runs (10 atoms): from 3 s (3×3×3 k-mesh) to 22 s (5×5×5 k-mesh, spin-polarised) on 4 vCPUs, summing to 41 s.", "r²SCAN relaxation (10 atoms, 5×5×5 k-mesh, 6 steps): 4 s on one H100 GPU.", "r²SCANh relaxation (10 atoms, 3×3×3 k-mesh, 5 steps): 96 s on 16 vCPUs (Intel Xeon).", "r²SCAN single point with band energies, 3 runs (10 atoms, 5×5×5 k-mesh): from 9 s (bands at 30 k-points) to 13 s (bands at 74 k-points) on 4 vCPUs (Intel Xeon), summing to 32 s.", "r²SCANh single point with band energies (10 atoms, 4×4×4 k-mesh, bands at 5 k-points): 23 s on 16 vCPUs (AMD EPYC).", "Together these used 37 vCPU-minutes and 4 s of an H100."]}}